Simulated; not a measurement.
{"formula": "Ag2UW2O10", "space_group": "Pnma", "property": "band gap", "method": {"name": "HSE06, without phonons or spin–orbit coupling, but for the values that name the coupling", "program": "dft", "known_error": "In our three tests on gaps that end in an empty f level, HSE06 without spin–orbit coupling lay 0 to 1.1 eV above the measured optical gap."}, "notes": ["HSE06's band edges were sought on its k-mesh, at points where the ground state's bands lie at or near their edges, and where its own levels pointed to a narrower gap. So a place that symmetry doesn't fix is usually taken from those bands, and is only rough.", "The change that spin–orbit coupling makes to the gap is from HSE06 made self-consistent with it.", "HSE06's band edges weren't searched for again with the coupling, so its gap with that may really be narrower.", "Coordinates of k are in the reciprocal axes of the conventional cell."], "caution": "The crystal's structure or ground state is in some doubt; see the notes after the results.", "values": {"band_gap_eV": 2.72, "gap_type": "indirect", "valence_top_at": "near k = (0, 0.33, 0)", "conduction_bottom_at": "Γ", "least_direct_gap_eV": 2.77, "least_direct_gap_at": "Γ", "band_gap_with_spin_orbit_eV": 2.63, "least_direct_gap_with_spin_orbit_eV": 2.67}, "structure": {"cell": {"a": 8.653, "b": 7.569, "c": 12.351}, "sites": [["Ag", "4c", 0.1686, 0.25, 0.1973], ["Ag", "4c", 0.3107, 0.25, 0.6854], ["U", "4c", 0.477, 0.25, 0.9999], ["W", "8d", 0.1507, 0.5003, 0.9187], ["O", "4c", 0.1834, 0.25, 0.9522], ["O", "4c", 0.3575, 0.25, 0.4256], ["O", "4c", 0.4645, 0.25, 0.147], ["O", "4c", 0.4948, 0.25, 0.8543], ["O", "8d", 0.0614, 0.518, 0.0927], ["O", "8d", 0.1518, 0.0219, 0.494], ["O", "8d", 0.213, 0.0097, 0.7845]], "relaxed_in": "r²SCAN", "starting_structure": "a measured one from the Crystallography Open Database"}, "ground_state": {"method": "r²SCAN", "program": "dft", "energy_above_hull_meV_per_atom": 0, "band_gap_eV": 1.41, "band_gap_with_spin_orbit_eV": 1.2, "magnetic_order": "none"}, "notes_on_the_results": {"notes": ["At their nearest, the two edges' k-points lie 0.28 Å⁻¹ apart.", "The remaining notes are on the crystal's structure and ground state.", "The ground state's band edges weren't searched for again with spin–orbit coupling, so its gap with that may be too wide."]}, "run_times": {"this_property": ["HSE06 single point with band energies, 2 runs (60 atoms): 2.4 min (8 k-points, bands at 1 k-point) and 9.7 min (12 k-points, bands at 7 k-points) on 32 vCPUs.", "HSE06+SOC single point with band energies (60 atoms, 8 k-points, bands at 1 k-point): 1.8 h on 8 vCPUs (Intel Xeon).", "Together these used 21 vCPU-hours."]}}